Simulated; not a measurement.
{"formula": "BaB6", "space_group": "Pm-3m", "property": "the elastic constants, and the bulk, shear and Young's moduli", "method": {"name": "small strains, starting from the crystal as relaxed in r²SCAN+D4", "program": "our DFT code", "run_in": "r²SCAN+D4", "as_run": ["Our DFT code strained the relaxed crystal, in r²SCAN+D4."], "in_general": "The cell is strained slightly along each independent direction, its atoms are relaxed, and the elastic constants are read from the stresses, in the ground state's own method and magnetic order. The moduli are Hill's means for a dense polycrystal at 0 K. They say how a perfect crystal gives at first, and nothing of when it yields or breaks. Our DFT code, VASP or ABINIT gives the forces and stresses, and our own scripts fit the constants to them. Outside our DFT code they also relax the atoms, and they correct VASP's stress for its cutoff."}, "notes": ["Our DFT code strained the relaxed crystal, in r²SCAN+D4."], "values": {"bulk_modulus_in_GPa": 152, "shear_modulus_in_GPa": 142, "Young's_modulus_in_GPa": 325}, "structure": {"cell": {"a": 4.256}, "sites": [["Ba", "1a", 0, 0, 0], ["B", "6f", 0.2055, 0.5, 0.5]], "relaxed_in": "r²SCAN+D4", "starting_structure": "a measured one from the Crystallography Open Database"}, "notes_on_the_results": {"notes": ["Elastic constants in GPa (atoms relaxed under strains of about 1%): C₁₁ = 404, C₁₂ = 26.1, C₄₄ = 117.", "A polycrystal, by Hill's mean: bulk modulus 152 GPa, shear modulus 142 GPa, Young's modulus 325 GPa, Poisson's ratio 0.14.", "A scan of these strained cells with the program dftd4 found no sharp step in D4."]}, "run_times": {"this_calculation": ["Our DFT code, r²SCAN+D4 relaxation in a fixed cell for the elastic constants, 3 runs (7 atoms, 16×16×16 k-mesh): from 4 s (2 steps) to 16 s (4 steps) on 16 vCPUs (AMD EPYC), summing to 34 s.", "dftd4, D4 dispersion coefficients under strain (7 atoms): 2 s on 4 vCPUs (Intel Xeon).", "Together these used 9.2 vCPU-minutes."]}}